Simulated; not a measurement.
{"material": "amorphous La₆₃Si₂₈Hf₉ oxide", "family": "amorphous high-κ oxides", "design": {"base": "La", "second": "Si", "second_percent": 28, "third": "Hf", "third_percent": 9, "fourth": null, "fourth_percent": 0, "nitrogen": 0}, "nominal_atomic_percent": {"Hf": 3.35, "La": 23.46, "O": 62.76, "Si": 10.43}, "method": "One cell of this glass, which learned potentials quenched from the melt and DFT then relaxed. One cell's values scatter about the glass's. Springs kept the hot anions from pairing. So fast a quench leaves more disorder than a real glass has, and the composition may really crystallise or unmix. VASP then calculated the cells in r²SCAN+rVV10 at one k-point, without spin. A cell counts as relaxed if no force is over 0.15 eV/Å. A learned potential proposes how the ions follow a strain or a field, and directions in which it slides are pinned. That can leave one cell's modulus a fifth too high. The moduli are Voigt's averages, an upper bound. Neighbours are counted within 1.32 times the cation's usual distance to its three nearest anions, and their means are over the cations. The mean bond length averages each kind of bond's median. The formation energy is from the elements' crystals and molecules, whose runs had their own cutoff and k-meshes, with no correction. The electrons' responses are plain r²SCAN's. The spectrum is of independent electrons on a finer mesh, with the empty bands raised by HSE06's shift. Tauc's line is fitted where α is 30,000 to 200,000 per cm, and no gap is given where it ends well below the cells' lowest transitions. The index is at 633 nm, from ε∞ in a finite field, with that spectrum's dispersion.", "check_against_measurements": {"summary": "Against measurements on dense films and bulk glasses of oxides and oxynitrides, this method's mean error, and its root-mean-square error in a change, were: density 1% low and 5% (45 cases); Young's modulus 18% low and 21% (29 cases); index 1% high and 3% (34 cases); dielectric constant κ 3% low and 37% (76 cases); Tauc gap 13% low and 23% (31 cases, and 1 with no value). Over amorphous materials of all sorts, they were 1% high and 2% for 50 bond lengths, and 1% high and 13% for 53 coordination numbers. No formation energy or thermal conductivity was compared.", "properties": {"density": {"bar": "met", "least_change_taken_as_resolved": "12%"}, "Young's modulus": {"bar": "missed, with an error in a change of 21% (23% among films), against a bar of 11% and 64% for predicting no change", "least_change_taken_as_resolved": "26%"}, "refractive index": {"bar": "missed, with an error in a change of 4.1% among films, against a bar of 3.5% and 19% for predicting no change", "least_change_taken_as_resolved": "7%"}, "dielectric constant κ": {"bar": "missed, with an error in a change of 37% (45% among films), against a bar of 15% and 90% for predicting no change", "least_change_taken_as_resolved": "57%"}, "Tauc gap": {"bar": "missed, with an error in a change of 23%, against a bar of 9% and 39% for predicting no change", "least_change_taken_as_resolved": "26%"}, "mean bond length": {"bar": "missed, with an error in a change of 2.7% among films, against a bar of 2% and 22% for predicting no change", "least_change_taken_as_resolved": "4%"}, "mean coordination number": {"bar": "missed, with an error in a change of 13% (15% among films), against a bar of 10% and 69% for predicting no change", "least_change_taken_as_resolved": "17%"}}}, "known_limit": "In the comparison with measurements, five of nine films with much La or Zr had a calculated κ of 1.6 to 1.8 times the measured one, though two of LaLuO₃ had a third too little. So a rise in κ that comes from adding either may not be real.", "atoms_in_the_cell": {"Hf": 3, "La": 24, "O": 64, "Si": 11}, "density_g_per_cm3": 5.699, "youngs_modulus_gpa": 68.101, "mean_coordination": 6.289, "mean_bond_length_angstrom": 2.328, "formation_energy_ev_per_atom": -3.584, "bulk_modulus_gpa": 65.941, "shear_modulus_gpa": 25.643, "failures": [], "structure_from_the_learned_potential": {"cubic_cell_side_angstrom": 11.548, "positions_angstrom": {"Hf": [[7.413, 8.108, 4.731], [10.54, 6.7, 9.832], [4.686, 4.315, 0.468]], "La": [[6.48, 1.765, 5.872], [5.302, 7.312, 7.147], [9.779, 3.451, 3.44], [10.259, 8.228, 2.132], [6.52, 1.43, 10.918], [0.715, 4.926, 0.907], [3.76, 2.544, 3.21], [0.12, 10.168, 9.951], [6.161, 8.472, 1.344], [10.416, 8.527, 6.766], [4.503, 10.035, 4.222], [2.561, 7.192, 10.134], [8.077, 5.388, 0.541], [4.336, 3.962, 8.479], [3.869, 0.299, 8.149], [0.78, 11.517, 3.583], [8.437, 5.288, 7.162], [10.159, 3.23, 10.103], [11.001, 0.961, 7.124], [3.931, 6.305, 3.135], [9.882, 0.683, 1.035], [3.433, 11.358, 0.599], [7.666, 10.07, 7.85], [0.534, 4.67, 7.396]], "O": [[10.617, 6.667, 0.328], [2.665, 1.081, 10.207], [4.677, 8.267, 11.047], [6.919, 6.142, 5.008], [1.14, 6.259, 5.393], [4.04, 1.875, 6.024], [2.954, 0.311, 2.842], [5.687, 10.982, 1.655], [3.667, 4.971, 10.46], [11.08, 1.728, 2.773], [9.475, 8.557, 9.531], [9.902, 3.886, 1.013], [1.333, 1.436, 5.591], [0.047, 1.193, 9.51], [7.72, 3.704, 5.189], [5.631, 8.074, 3.547], [7.354, 10.807, 3.623], [10.511, 6.397, 7.729], [8.786, 9.691, 5.353], [4.589, 2.256, 0.894], [1.482, 10.848, 7.977], [10.498, 4.873, 5.378], [4.883, 10.753, 10.063], [9.942, 10.723, 3.152], [0.807, 0.306, 0.284], [10.257, 3.209, 7.721], [1.489, 8.455, 6.713], [6.079, 5.181, 7.658], [10.502, 7.473, 4.569], [2.734, 6.212, 7.507], [8.101, 7.962, 0.133], [2.044, 9.325, 11.545], [8.949, 0.801, 5.177], [7.717, 10.395, 10.431], [2.482, 3.716, 4.959], [7.676, 1.24, 1.826], [0.561, 8.025, 9.426], [6.235, 8.601, 8.908], [3.032, 10.49, 5.913], [0.292, 10.42, 5.685], [8.152, 8.085, 2.877], [8.119, 7.612, 6.746], [3.525, 8.966, 2.208], [7.87, 4.796, 2.864], [2.251, 2.93, 7.57], [5.39, 4.29, 3.877], [5.481, 5.996, 1.341], [3.527, 7.471, 5.307], [9.944, 9.868, 0.214], [0.904, 9.231, 2.415], [2.071, 7.015, 1.24], [5.307, 2.039, 8.939], [0.855, 2.9, 11.283], [5.696, 1.121, 3.728], [10.042, 10.66, 7.957], [3.151, 4.447, 1.896], [6.137, 0.054, 7.171], [6.491, 3.868, 11.22], [0.447, 5.267, 9.822], [6.036, 9.117, 5.86], [3.736, 8.761, 8.678], [8.995, 5.328, 9.779], [11.415, 5.505, 3.059], [8.759, 1.602, 10.742]], "Si": [[2.093, 8.63, 1.486], [2.503, 2.497, 6.003], [4.941, 9.15, 9.726], [6.615, 0.352, 2.623], [2.271, 7.111, 6.23], [6.917, 4.737, 4.173], [11.256, 6.057, 4.561], [1.627, 10.094, 6.56], [8.857, 10.957, 4.336], [8.716, 9.21, 10.834], [1.166, 1.45, 10.688]]}}, "structure_relaxed_by_dft": {"cubic_cell_side_angstrom": 11.487, "positions_angstrom": {"Hf": [[7.434, 8.046, 4.688], [10.482, 6.652, 9.77], [4.622, 4.303, 0.475]], "La": [[6.371, 1.853, 6.052], [5.317, 7.206, 7.097], [9.648, 3.368, 3.365], [10.266, 8.123, 2.159], [6.48, 1.377, 10.836], [0.733, 4.906, 0.905], [3.727, 2.581, 3.255], [0.094, 10.135, 9.901], [6.18, 8.567, 1.319], [10.378, 8.468, 6.77], [4.592, 10.087, 4.263], [2.537, 7.193, 10.036], [7.959, 5.342, 0.482], [4.332, 3.884, 8.523], [3.822, 0.214, 8.066], [0.785, 11.454, 3.572], [8.428, 5.208, 7.117], [10.114, 3.197, 10.068], [10.889, 0.957, 7.062], [3.933, 6.372, 3.072], [9.835, 0.618, 1.022], [3.437, 11.35, 0.626], [7.593, 9.971, 7.769], [0.551, 4.606, 7.349]], "O": [[10.592, 6.642, 0.309], [2.717, 1.123, 10.128], [4.641, 8.271, 11.011], [6.932, 6.103, 4.994], [1.092, 6.223, 5.371], [3.977, 1.834, 5.989], [2.955, 0.363, 2.848], [5.735, 11.077, 1.63], [3.583, 4.983, 10.43], [11.026, 1.702, 2.709], [9.392, 8.498, 9.465], [9.826, 3.859, 0.966], [1.283, 1.415, 5.573], [0.063, 1.187, 9.447], [7.658, 3.64, 5.115], [5.647, 8.08, 3.508], [7.318, 10.808, 3.641], [10.48, 6.326, 7.671], [8.739, 9.643, 5.356], [4.545, 2.249, 0.913], [1.459, 10.775, 7.931], [10.433, 4.748, 5.335], [4.917, 10.735, 9.99], [9.899, 10.656, 3.139], [0.842, 0.305, 0.265], [10.152, 3.2, 7.694], [1.489, 8.387, 6.679], [6.025, 5.037, 7.565], [10.314, 7.37, 4.605], [2.713, 6.152, 7.498], [8.039, 7.812, 0.109], [2.033, 9.302, 11.445], [9.002, 0.809, 5.193], [7.598, 10.278, 10.538], [2.406, 3.727, 5.028], [7.741, 1.381, 1.945], [0.526, 8.003, 9.319], [6.228, 8.497, 8.887], [2.995, 10.439, 5.842], [0.256, 10.335, 5.648], [8.139, 8.125, 2.825], [8.077, 7.563, 6.761], [3.557, 9.006, 2.172], [7.78, 4.775, 2.808], [2.225, 2.845, 7.604], [5.304, 4.347, 3.88], [5.487, 5.958, 1.289], [3.528, 7.382, 5.282], [9.9, 9.747, 0.23], [0.929, 9.217, 2.408], [2.091, 7.01, 1.243], [5.459, 1.974, 8.673], [0.885, 2.9, 11.215], [5.687, 1.214, 3.787], [9.935, 10.613, 7.937], [3.101, 4.453, 1.907], [5.996, 11.395, 6.967], [6.352, 3.822, 11.018], [0.448, 5.234, 9.776], [6.033, 8.992, 5.841], [3.739, 8.783, 8.601], [8.936, 5.278, 9.697], [11.306, 5.532, 3.016], [8.695, 1.539, 10.664]], "Si": [[2.118, 8.633, 1.459], [2.451, 2.464, 6.017], [4.943, 9.119, 9.675], [6.626, 0.486, 2.674], [2.26, 7.035, 6.197], [6.857, 4.71, 4.139], [11.14, 5.982, 4.553], [1.603, 10.022, 6.509], [8.835, 10.916, 4.343], [8.654, 9.099, 10.803], [1.2, 1.455, 10.608]]}}, "run_times": ["melt and quench on the learned potential PET-MAD-S 1.6 (with VASP's single points, to correct its pressure), 6 runs (102 atoms): 6,089 to 8,010 s each on 4 vCPUs (AMD EPYC).", "r²SCAN+rVV10 relaxation in VASP, 6 runs (102 atoms): 351 to 4,466 s each on 16 vCPUs (AMD EPYC, Intel Xeon).", "r²SCAN response to a field in VASP, 4 runs (102 atoms): 1,343 to 4,394 s each on 16 vCPUs (AMD EPYC, Intel Xeon).", "r²SCAN+rVV10 force constants in VASP, 4 runs (102 atoms): 823 to 2,048 s each on 16 vCPUs (AMD EPYC, Intel Xeon).", "r²SCAN+rVV10 elastic constants in VASP, 6 runs (102 atoms): 1,214 to 5,939 s each on 16 vCPUs (AMD EPYC, Intel Xeon).", "HSE06 levels in VASP, 4 runs (102 atoms): 316 to 604 s each on 16 vCPUs (AMD EPYC, Intel Xeon).", "r²SCAN optical spectrum in VASP, 4 runs (102 atoms): 1,256 to 1,611 s each on 16 vCPUs (AMD EPYC, Intel Xeon)."]}